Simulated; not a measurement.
{"material": "amorphous SiO₂/largely crystalline HfO₂ with an oxide layer of 50% Mg and 50% Nb, at 10.9×10¹⁴ cations/cm²", "family": "thinner and thicker dipole layers between amorphous silica and largely crystalline hafnia", "design": {"dopant": "Mg", "codopant": "Nb", "share": 50, "cations": 12}, "added_cations_1e14_per_cm2": {"Mg": 5.44, "Nb": 5.44}, "method": "Learned potentials made this structure. NEP89 quenched the two films, and PET-MAD relaxed them, and then, with every mass set to 25 u, melted the middle of the stack at 5000 K, held it at 3200 K for 4.5 ps, cooled it to 1400 K in 9 ps and then to 100 K, and relaxed it. r²SCAN at 500 eV (PAW, Γ point, dipole correction) then relaxed it for up to 12 steps, towards 0.12 eV/Å. Atoms tagged 0 stayed where the potentials put them, and those tagged 2 moved as one body. The undoped stacks' and crystalline oxides' values were calculated beforehand in the DFT code, with the same PAW files. A threshold shift is the vacuum step of a blank, which is the same stack with a layer of HfO₂, less this stack's. The blank's layer has as many cations as this one. What HSE06 adds to the blank is taken from a blank with eight. No cell was tested for whether bonds still join the silica to the hafnia.", "check_against_measurements": "At this dose the method failed its check. With La, Al and Y, mean shifts from the blank were 0.37 V off, where predicting no shift gives 0.29, though the three came out in the measured order. From the stack with no layer, which wasn't the check's zero, they were 0.20 V off. The measured values were interpolated or scaled from other doses, and the other elements and quantities are unchecked at this one. Measured with Mg alone, in other stacks: −0.2 V (Ritzenthaler et al., ICICDT 2015) and −0.5 V (Sato et al., VLSI Symposium 2008), both at unknown doses. No measured shift was compared for Nb.", "limits": "There is no silicon channel, gate metal or fixed charge, and the layer was put at the interface by hand. The potentials have no explicit long-range electrostatics. PET-MAD's energies favour large dipoles more than r²SCAN's do, so it probably exaggerates differences between layers. The slab's free faces can set its gap. The melt's height is fixed by an assumed volume for each oxide, which the added thickness mostly repeats.", "note": "This is one small glass. Its step scatters from glass to glass by 0.6 to 1.2 V, depending on the layer, so only the mean of many is a prediction. A state's shares are as the DFT code divides it among the atoms, and another division would give other shares.", "zero_of_the_shifts": "The blank only adds HfO₂ to HfO₂, which should shift nothing, yet its vacuum step lies 0.41 ± 0.05 V from that of the stack with no layer, for an unknown cause. So the zero of these shifts is unsure by about that much, and those from the blank were mostly more negative than the measured ones. This layer's mean shift is negative from the blank and positive from the stack with no layer, so the calculation doesn't show which way it moves a threshold.", "threshold_shift_of_all_cells_V": {"mean": -0.16, "standard_error": 0.075, "cells": 128, "mean_from_the_stack_with_no_layer": 0.25}, "r2SCAN": {"vacuum_step_hafnia_less_silica_eV": -1.521, "slab_gap_eV": 3.29, "highest_filled_state_shares": {"Si": 0.04, "O": 0.94, "Hf": 0.0, "Nb": 0.0, "Mg": 0.01}, "lowest_empty_state_shares": {"Si": 0.01, "O": 0.31, "Hf": 0.01, "Nb": 0.66, "Mg": 0.01}, "threshold_shift_V": 0.093, "largest_force_left_eV_per_angstrom": 0.084, "dopants": {"Mg": {"effective_coordination_number": 4.58, "oxygen_bond_angstrom": 2.079, "share_of_its_oxygens_on_Si": 0.13, "share_of_its_oxygens_on_Hf": 0.52}, "Nb": {"effective_coordination_number": 4.77, "oxygen_bond_angstrom": 1.931, "share_of_its_oxygens_on_Si": 0.2, "share_of_its_oxygens_on_Hf": 0.44}}, "Si_O_Si_bridges": 44, "oxygens_on_one_Si": 8, "O_O_bonds": 0}, "structure_from_the_learned_potentials": {"cell_angstrom": [10.5, 10.5, 30.0], "elements": "Si Si O O O Si O Si Si O O Si O O Si O O O O O O Si O O Si Si Si Si O O O Si O O O O Si O Si O O O O O Si O O O Si O O Si O Si O O Si O O O Si O Si O O O O O Si O Si O O O O Hf O Hf O Hf O O Hf O Hf Hf O O Hf O O O Hf O Hf O Hf O O O Hf O Hf O Hf Hf O Hf O O O O O O O O O O O O Hf O O O O Hf Hf O O Hf O O O Hf Hf Hf O Hf O O Hf O O O Nb O Mg O O O O O O Mg O Nb O Nb O O Mg O O O O O O Mg O Mg O Nb O Nb O Mg Nb", "tags": "011011000100011110110110101111011001110111111100100100111010000011000100212111112222122221121212211111221112212111212121221212121222212221112211111111111111111111111111111111111", "positions_angstrom": [[5.265, 9.789, 6.231], [7.557, 5.776, 9.285], [8.387, 7.795, 17.287], [4.364, 3.748, 6.636], [8.665, 5.322, 10.396], [1.21, 6.718, 12.093], [2.082, 4.79, 7.287], [4.171, 7.804, 8.245], [0.012, 1.104, 6.958], [3.33, 9.788, 11.956], [4.382, 6.175, 7.964], [0.307, 8.926, 5.967], [2.952, 1.602, 7.441], [9.866, 1.676, 13.378], [9.342, 8.577, 11.348], [9.252, 4.165, 14.087], [5.639, 2.828, 12.894], [5.263, 8.869, 7.609], [10.207, 3.596, 11.601], [7.905, 8.112, 11.904], [6.665, 4.502, 8.757], [3.81, 8.332, 11.38], [1.774, 2.927, 9.186], [0.81, 10.486, 6.07], [8.988, 0.366, 13.012], [8.231, 9.89, 6.204], [8.639, 5.185, 15.199], [6.593, 7.162, 11.699], [3.268, 2.049, 12.191], [9.511, 10.169, 11.64], [0.596, 0.721, 8.456], [6.443, 1.766, 11.907], [1.344, 5.975, 13.551], [3.448, 6.298, 5.595], [4.139, 8.991, 5.305], [6.506, 5.973, 12.724], [3.699, 0.714, 11.315], [7.045, 2.616, 10.647], [2.056, 1.378, 8.774], [2.68, 7.314, 11.869], [9.42, 8.271, 9.764], [3.686, 2.27, 19.164], [6.561, 6.764, 10.099], [3.589, 4.667, 12.839], [10.167, 4.719, 10.393], [5.313, 0.804, 11.221], [1.498, 8.148, 5.176], [10.365, 4.466, 8.763], [10.254, 3.237, 13.203], [6.758, 9.815, 5.545], [2.825, 8.132, 7.386], [5.962, 3.357, 9.663], [8.307, 6.558, 8.056], [2.994, 7.885, 5.779], [3.923, 8.198, 9.774], [2.922, 0.663, 9.903], [4.281, 3.424, 12.152], [8.932, 0.849, 6.595], [0.06, 7.846, 12.14], [9.318, 9.075, 5.277], [3.603, 5.219, 6.856], [0.397, 2.699, 6.848], [4.455, 2.186, 7.243], [5.073, 0.924, 6.406], [4.725, 3.813, 10.636], [0.836, 5.746, 10.852], [5.297, 2.321, 8.642], [10.45, 8.149, 7.385], [1.056, 3.74, 7.956], [5.275, 8.105, 11.991], [9.045, 8.014, 8.214], [8.076, 9.159, 7.637], [2.006, 5.723, 24.765], [7.465, 10.014, 19.19], [9.001, 5.723, 24.761], [10.495, 0.813, 17.442], [5.889, 9.968, 17.294], [3.618, 6.071, 20.784], [5.494, 4.787, 21.035], [8.933, 8.51, 19.463], [8.994, 2.914, 24.821], [2.0, 0.473, 24.771], [0.252, 1.765, 24.399], [0.256, 0.511, 22.815], [7.202, 0.88, 20.714], [9.008, 9.602, 23.301], [9.006, 0.474, 24.772], [0.252, 3.238, 23.012], [3.753, 7.013, 24.397], [1.35, 1.816, 16.312], [2.718, 7.207, 18.014], [5.503, 8.163, 24.824], [7.412, 5.825, 20.721], [5.499, 0.473, 24.757], [1.892, 8.722, 19.213], [7.261, 0.506, 22.814], [2.004, 4.351, 23.293], [7.31, 4.627, 19.066], [1.941, 4.623, 21.198], [1.992, 1.928, 21.069], [5.394, 3.474, 19.324], [5.47, 2.012, 20.967], [8.999, 4.348, 23.295], [7.239, 5.759, 22.815], [0.247, 5.978, 20.626], [3.753, 0.768, 20.658], [0.019, 9.982, 19.116], [5.496, 4.353, 23.297], [2.006, 2.915, 24.822], [9.041, 4.63, 21.125], [2.003, 8.165, 24.823], [7.018, 5.031, 15.505], [5.561, 9.933, 21.016], [3.508, 4.888, 19.118], [7.258, 8.484, 23.012], [9.046, 9.836, 21.192], [5.499, 5.721, 24.775], [0.131, 7.387, 18.936], [3.741, 0.504, 22.81], [8.949, 1.906, 20.605], [5.504, 9.594, 23.294], [5.496, 2.913, 24.822], [1.947, 7.202, 20.704], [3.754, 8.48, 23.004], [7.153, 7.409, 19.462], [3.748, 1.764, 24.391], [1.985, 3.335, 19.597], [3.75, 3.227, 22.996], [3.796, 0.495, 15.314], [7.253, 7.012, 24.399], [0.256, 8.484, 23.002], [0.258, 5.76, 22.81], [7.246, 3.233, 23.002], [0.176, 0.785, 20.751], [0.256, 7.017, 24.393], [2.005, 9.601, 23.295], [3.758, 5.756, 22.813], [5.624, 8.864, 19.11], [5.38, 7.025, 17.507], [1.626, 9.77, 17.259], [7.249, 1.767, 24.393], [9.008, 8.163, 24.824], [0.383, 4.652, 19.074], [4.763, 7.464, 20.27], [2.417, 1.542, 14.847], [7.48, 0.926, 12.757], [5.552, 3.545, 15.553], [0.61, 1.962, 19.008], [3.562, 3.129, 14.967], [4.278, 5.648, 15.257], [3.713, 9.786, 19.173], [2.051, 5.216, 16.326], [1.264, 3.293, 13.891], [4.984, 9.413, 15.665], [9.283, 5.187, 16.675], [8.439, 8.406, 15.492], [1.405, 10.365, 14.357], [1.761, 8.944, 15.568], [8.968, 9.738, 14.16], [6.561, 1.864, 15.933], [5.982, 6.447, 14.475], [8.731, 6.741, 14.632], [5.068, 4.242, 17.392], [6.602, 8.323, 15.09], [3.426, 8.221, 15.361], [8.842, 10.263, 16.667], [9.081, 7.131, 20.952], [9.107, 3.41, 19.176], [1.91, 9.882, 21.028], [7.307, 5.98, 17.509], [8.92, 2.05, 17.656], [2.548, 4.826, 14.52], [0.377, 7.768, 15.82], [7.269, 0.906, 17.264], [6.63, 1.917, 18.813], [0.41, 6.164, 17.259], [3.921, 5.912, 17.24]]}, "structure_after_r2SCAN": {"cell_angstrom": [10.5, 10.5, 30.0], "elements": "Si Si O O O Si O Si Si O O Si O O Si O O O O O O Si O O Si Si Si Si O O O Si O O O O Si O Si O O O O O Si O O O Si O O Si O Si O O Si O O O Si O Si O O O O O Si O Si O O O O Hf O Hf O Hf O O Hf O Hf Hf O O Hf O O O Hf O Hf O Hf O O O Hf O Hf O Hf Hf O Hf O O O O O O O O O O O O Hf O O O O Hf Hf O O Hf O O O Hf Hf Hf O Hf O O Hf O O O Nb O Mg O O O O O O Mg O Nb O Nb O O Mg O O O O O O Mg O Mg O Nb O Nb O Mg Nb", "tags": "011011000100011110110110101111011001110111111100100100111010000011000100212111112222122221121212211111221112212111212121221212121222212221112211111111111111111111111111111111111", "positions_angstrom": [[5.265, 9.789, 6.231], [7.528, 5.794, 9.262], [8.225, 7.749, 17.095], [4.364, 3.748, 6.636], [8.617, 5.346, 10.384], [1.126, 6.756, 12.054], [2.082, 4.79, 7.287], [4.171, 7.804, 8.245], [0.012, 1.104, 6.958], [3.324, 9.776, 11.955], [4.382, 6.175, 7.964], [0.307, 8.926, 5.967], [2.952, 1.602, 7.441], [9.814, 1.642, 13.278], [9.271, 8.582, 11.316], [9.092, 4.101, 13.941], [5.526, 2.853, 12.866], [5.263, 8.869, 7.609], [10.144, 3.565, 11.501], [7.842, 8.078, 11.855], [6.665, 4.502, 8.757], [3.766, 8.314, 11.369], [1.78, 2.926, 9.184], [0.81, 10.486, 6.07], [8.902, 0.361, 12.922], [8.231, 9.89, 6.204], [8.464, 5.129, 15.035], [6.54, 7.124, 11.631], [3.194, 2.032, 12.124], [9.363, 10.192, 11.519], [0.596, 0.721, 8.456], [6.377, 1.798, 11.908], [1.215, 5.989, 13.491], [3.448, 6.298, 5.595], [4.139, 8.991, 5.305], [6.446, 5.88, 12.582], [3.672, 0.691, 11.288], [7.006, 2.644, 10.666], [2.056, 1.378, 8.774], [2.605, 7.331, 11.84], [9.426, 8.238, 9.755], [3.474, 2.265, 18.929], [6.508, 6.802, 10.018], [3.44, 4.666, 12.7], [10.112, 4.74, 10.361], [5.28, 0.812, 11.211], [1.498, 8.148, 5.176], [10.365, 4.466, 8.763], [10.14, 3.211, 13.09], [6.758, 9.815, 5.545], [2.825, 8.132, 7.386], [5.944, 3.37, 9.655], [8.307, 6.558, 8.056], [2.994, 7.885, 5.779], [3.904, 8.206, 9.767], [2.916, 0.624, 9.876], [4.182, 3.424, 12.074], [8.932, 0.849, 6.595], [0.008, 7.913, 12.13], [9.318, 9.075, 5.277], [3.603, 5.219, 6.856], [0.397, 2.699, 6.848], [4.455, 2.186, 7.243], [5.073, 0.924, 6.406], [4.672, 3.818, 10.58], [0.756, 5.782, 10.826], [5.297, 2.321, 8.642], [10.45, 8.149, 7.385], [1.056, 3.74, 7.956], [5.214, 8.038, 11.998], [9.045, 8.014, 8.214], [8.076, 9.159, 7.637], [1.78, 5.749, 24.513], [7.255, 10.015, 18.944], [8.776, 5.749, 24.51], [10.285, 0.796, 17.208], [5.679, 9.93, 17.057], [3.398, 6.085, 20.539], [5.279, 4.792, 20.804], [8.73, 8.508, 19.209], [8.769, 2.94, 24.569], [1.775, 0.498, 24.519], [0.027, 1.79, 24.147], [0.031, 0.537, 22.564], [7.003, 0.886, 20.469], [8.782, 9.628, 23.05], [8.781, 0.5, 24.521], [0.026, 3.263, 22.761], [3.528, 7.039, 24.146], [1.163, 1.775, 16.086], [2.572, 7.199, 17.86], [5.277, 8.189, 24.573], [7.19, 5.836, 20.48], [5.273, 0.498, 24.506], [1.696, 8.724, 18.992], [7.036, 0.532, 22.563], [1.779, 4.376, 23.042], [7.093, 4.628, 18.838], [1.723, 4.635, 20.95], [1.773, 1.95, 20.835], [5.188, 3.468, 19.106], [5.261, 2.021, 20.736], [8.773, 4.374, 23.044], [7.014, 5.785, 22.564], [0.038, 5.991, 20.387], [3.542, 0.779, 20.413], [-0.201, 9.985, 18.88], [5.271, 4.379, 23.046], [1.78, 2.941, 24.57], [8.822, 4.65, 20.879], [1.778, 8.191, 24.572], [6.846, 4.982, 15.33], [5.356, 9.946, 20.773], [3.325, 4.871, 18.896], [7.032, 8.509, 22.761], [8.816, 9.864, 20.946], [5.273, 5.747, 24.524], [-0.054, 7.393, 18.708], [3.516, 0.53, 22.558], [8.738, 1.925, 20.338], [5.278, 9.62, 23.042], [5.27, 2.939, 24.57], [1.733, 7.217, 20.495], [3.529, 8.505, 22.753], [6.937, 7.424, 19.234], [3.523, 1.79, 24.14], [1.776, 3.333, 19.357], [3.525, 3.253, 22.745], [3.613, 0.429, 15.137], [7.027, 7.038, 24.148], [0.031, 8.509, 22.751], [0.032, 5.786, 22.559], [7.02, 3.259, 22.751], [-0.042, 0.802, 20.499], [0.031, 7.043, 24.142], [1.779, 9.627, 23.044], [3.532, 5.782, 22.562], [5.418, 8.865, 18.879], [5.218, 7.002, 17.281], [1.433, 9.741, 17.044], [7.023, 1.792, 24.142], [8.783, 8.189, 24.573], [0.188, 4.665, 18.83], [4.562, 7.467, 20.055], [2.264, 1.495, 14.651], [7.397, 0.96, 12.776], [5.396, 3.494, 15.354], [0.416, 1.956, 18.755], [3.408, 3.082, 14.826], [4.122, 5.615, 15.07], [3.51, 9.794, 18.95], [1.894, 5.204, 16.187], [1.141, 3.297, 13.758], [4.831, 9.351, 15.418], [9.098, 5.124, 16.514], [8.321, 8.35, 15.306], [1.263, 10.316, 14.131], [1.59, 8.912, 15.357], [8.91, 9.693, 14.018], [6.377, 1.802, 15.69], [5.825, 6.405, 14.296], [8.587, 6.668, 14.459], [4.882, 4.215, 17.176], [6.482, 8.278, 14.887], [3.253, 8.168, 15.196], [8.638, 10.21, 16.472], [8.868, 7.141, 20.697], [8.899, 3.433, 18.888], [1.691, 9.903, 20.783], [7.105, 5.964, 17.292], [8.712, 2.015, 17.418], [2.416, 4.788, 14.389], [0.167, 7.771, 15.629], [7.062, 0.868, 17.046], [6.412, 1.907, 18.572], [0.218, 6.127, 17.072], [3.75, 5.891, 17.055]]}, "run_times": ["melt and quench of 2 cells with the learned potential PET-MAD, 64 runs (177 atoms): 2,523 to 6,088 s each on 4 vCPUs (AMD EPYC, Intel Xeon).", "r²SCAN relaxation, 128 runs (177 atoms): 108 to 919 s each on 16 vCPUs (AMD EPYC, Intel Xeon).", "HSE06 single point, 4 runs (177 atoms): 481 to 632 s each on 16 vCPUs (AMD EPYC)."]}